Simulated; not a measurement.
{"material": "amorphous C₃₈Si₃₂H₃₀ at 2.002 g/cm³", "family": "covalent amorphous films", "design": {"base": "C", "second": "H", "second_percent": 30, "third": "Si", "third_percent": 32, "fourth": null, "fourth_percent": 0, "packing": 85}, "nominal_atomic_percent": {"C": 38.0, "H": 30.0, "Si": 32.0}, "method": "One cell of this glass, which learned potentials quenched from the melt and DFT then relaxed. One cell's values scatter about the glass's. Springs hindered gas molecules from forming while it was hot, and where there is Si they also hinder any O from bonding to C or H. The density is an input. So fast a quench leaves far more dangling bonds than a real film has, and the composition may really crystallise or unmix. VASP then calculated the cells in r²SCAN+rVV10 at one k-point, without spin. A cell counts as relaxed if no force is over 0.15 eV/Å. A learned potential proposes how the ions follow a strain or a field, and directions in which it slides are pinned. That can leave one cell's modulus a fifth too high. The moduli are Voigt's averages, an upper bound. Neighbours are counted within 0.4 Å of the sum of their covalent radii but not across four-membered rings, and their means are over the atoms other than hydrogen. The mean bond length averages each kind of bond's median, and leaves out bonds to hydrogen. The formation energy is from the elements' crystals and molecules, whose runs had their own cutoff and k-meshes, with no correction. The electrons' responses are plain r²SCAN's. The spectrum is of independent electrons on a finer mesh, with the empty bands raised by HSE06's shift. The index is at 633 nm, from ε∞ in a finite field, with that spectrum's dispersion. A defect's absorption can pull a cell's index below √ε∞.", "check_against_measurements": {"summary": "Against measurements on deposited films, at their measured densities, this method's mean error, and its root-mean-square error in a change, were: Young's modulus 15% high and 31% (9 cases, and 4 with no value); index 31% high and 76% (10 cases, and 7 with no value); dielectric constant κ 4% low and 23% (13 cases, and 1 with no value). Over amorphous materials of all sorts, they were 1% high and 2% for 50 bond lengths, and 1% high and 13% for 53 coordination numbers. The index did no better than predicting no change. No formation energy or thermal conductivity was compared.", "properties": {"Young's modulus": {"bar": "missed, with an error in a change of 31%, against a bar of 22% and 143% for predicting no change", "least_change_taken_as_resolved": "37%"}, "dielectric constant κ": {"bar": "missed, with an error in a change of 23%, against a bar of 15% and 40% for predicting no change", "least_change_taken_as_resolved": "27%"}, "mean bond length": {"bar": "missed, with an error in a change of 2.7% among films, against a bar of 2% and 22% for predicting no change", "least_change_taken_as_resolved": "4%"}, "mean coordination number": {"bar": "missed, with an error in a change of 13% (15% among films), against a bar of 10% and 69% for predicting no change", "least_change_taken_as_resolved": "17%"}}, "failed": {"refractive index": "an error in a change of 76%, against a bar of 3.5% and 18% for predicting no change"}}, "atoms_in_the_cell": {"C": 48, "H": 38, "Si": 41}, "density_g_per_cm3": 2.002, "youngs_modulus_gpa": 129.024, "mean_coordination": 3.955, "mean_bond_length_angstrom": 1.902, "formation_energy_ev_per_atom": 0.066, "pressure_gpa": -5.674, "bulk_modulus_gpa": 65.329, "shear_modulus_gpa": 55.099, "hse06_gap_between_levels_at_gamma_ev": 0.227, "failures": ["It gave no response to a field. Its gap in r²SCAN is under 0.25 eV, which is too narrow for a finite field."], "structure_from_the_learned_potential": {"cubic_cell_side_angstrom": 11.358, "positions_angstrom": {"C": [[6.355, 10.437, 7.02], [8.666, 3.411, 7.766], [2.709, 3.821, 6.822], [5.381, 0.233, 7.351], [4.807, 1.638, 4.43], [4.775, 6.1, 6.448], [9.454, 0.318, 7.529], [3.523, 1.719, 8.912], [8.171, 1.386, 0.958], [4.284, 9.18, 1.314], [10.687, 1.354, 4.706], [0.845, 10.817, 2.82], [6.523, 10.589, 3.654], [10.438, 6.187, 8.066], [2.339, 2.324, 2.893], [7.149, 4.781, 5.137], [11.182, 1.911, 1.246], [8.441, 5.9, 1.456], [7.215, 4.831, 10.491], [2.452, 0.59, 0.314], [4.658, 4.864, 9.205], [5.684, 3.046, 7.035], [5.531, 0.251, 0.82], [4.457, 3.048, 0.339], [3.378, 5.997, 0.398], [5.909, 7.71, 10.505], [2.318, 2.712, 5.868], [5.616, 2.28, 3.367], [7.308, 6.387, 7.932], [4.02, 10.149, 9.759], [0.284, 9.881, 9.038], [8.889, 7.647, 10.236], [8.513, 0.816, 2.412], [1.816, 3.485, 10.194], [5.664, 6.617, 2.123], [7.538, 1.58, 5.436], [7.239, 10.314, 9.879], [0.074, 2.912, 7.494], [9.321, 10.247, 4.554], [9.892, 2.511, 10.088], [7.555, 9.098, 1.503], [0.442, 10.107, 6.018], [5.672, 5.071, 2.116], [2.48, 3.783, 2.534], [7.135, 8.03, 5.279], [9.096, 8.979, 7.441], [6.625, 2.108, 9.811], [7.347, 2.689, 1.292]], "H": [[0.707, 9.06, 5.823], [9.903, 7.966, 10.523], [5.094, 7.01, 2.975], [1.001, 10.693, 9.166], [7.216, 7.701, 4.188], [4.392, 6.873, 7.124], [9.555, 3.299, 3.124], [3.562, 9.068, 2.133], [9.932, 11.216, 11.075], [11.082, 6.681, 7.327], [3.255, 9.364, 9.686], [0.187, 3.891, 4.856], [9.994, 4.772, 5.912], [2.472, 4.399, 3.44], [11.03, 9.832, 9.937], [11.201, 4.575, 0.416], [5.97, 9.486, 7.572], [1.736, 10.218, 3.033], [1.707, 0.124, 11.004], [7.616, 2.849, 2.345], [4.649, 9.319, 5.243], [0.292, 10.244, 2.064], [9.832, 7.589, 5.193], [2.439, 6.361, 0.839], [2.168, 6.107, 9.233], [2.666, 10.763, 7.481], [1.37, 10.581, 6.34], [2.456, 0.34, 4.719], [4.514, 4.415, 4.452], [4.185, 6.168, 5.533], [2.082, 4.714, 6.66], [9.866, 5.201, 10.491], [9.332, 5.658, 2.04], [11.018, 6.169, 8.992], [7.73, 5.368, 7.934], [0.853, 8.952, 8.951], [1.624, 4.117, 1.93], [8.086, 4.983, 4.6]], "Si": [[6.604, 6.398, 6.153], [0.453, 2.648, 5.625], [2.948, 5.172, 10.091], [10.07, 1.919, 2.927], [7.179, 4.522, 1.068], [8.918, 7.349, 8.348], [3.946, 10.759, 0.217], [9.127, 0.637, 5.637], [5.431, 1.831, 8.406], [11.155, 10.896, 4.436], [10.613, 10.149, 7.507], [5.601, 3.64, 10.345], [5.667, 1.468, 5.984], [6.167, 6.127, 9.44], [3.004, 1.704, 4.486], [0.1, 3.263, 11.149], [1.908, 2.91, 8.304], [4.462, 4.414, 7.296], [8.289, 10.373, 2.958], [10.199, 4.451, 7.337], [5.634, 9.304, 9.545], [8.158, 3.251, 9.561], [9.825, 1.286, 0.127], [7.025, 1.083, 3.715], [7.603, 8.772, 10.981], [4.72, 7.422, 0.63], [3.072, 2.138, 10.708], [7.411, 3.298, 6.347], [8.008, 10.445, 8.038], [3.747, 11.332, 8.295], [6.932, 0.576, 10.967], [9.97, 2.025, 8.225], [6.107, 9.626, 5.239], [1.403, 1.084, 1.881], [7.402, 7.322, 2.154], [5.511, 2.016, 1.51], [3.954, 4.475, 1.425], [5.885, 10.087, 1.938], [5.822, 4.172, 3.823], [8.732, 5.962, 10.987], [8.897, 8.683, 5.588]]}}, "structure_relaxed_by_dft": {"cubic_cell_side_angstrom": 11.358, "positions_angstrom": {"C": [[6.347, 10.433, 7.007], [8.661, 3.42, 7.772], [2.707, 3.83, 6.801], [5.377, 0.228, 7.338], [4.804, 1.651, 4.433], [4.771, 6.112, 6.457], [9.444, 0.321, 7.517], [3.535, 1.725, 8.907], [8.179, 1.38, 0.97], [4.274, 9.182, 1.321], [10.679, 1.358, 4.719], [0.824, 10.821, 2.805], [6.51, 10.583, 3.656], [10.448, 6.201, 8.058], [2.349, 2.314, 2.911], [7.146, 4.795, 5.135], [11.174, 1.924, 1.254], [8.473, 5.869, 1.448], [7.231, 4.821, 10.476], [2.456, 0.598, 0.317], [4.654, 4.86, 9.213], [5.697, 3.064, 7.06], [5.533, 0.242, 0.809], [4.456, 3.037, 0.326], [3.38, 5.99, 0.403], [5.942, 7.687, 10.547], [2.318, 2.592, 5.96], [5.607, 2.285, 3.347], [7.313, 6.386, 7.937], [4.029, 10.145, 9.753], [0.278, 9.918, 9.042], [8.908, 7.647, 10.235], [8.522, 0.811, 2.417], [1.804, 3.477, 10.185], [5.658, 6.627, 2.151], [7.522, 1.589, 5.449], [7.243, 10.312, 9.86], [0.077, 2.911, 7.506], [9.316, 10.249, 4.55], [9.889, 2.513, 10.089], [7.55, 9.119, 1.495], [0.439, 10.101, 6.016], [5.69, 5.075, 2.105], [2.486, 3.775, 2.549], [7.124, 8.031, 5.282], [9.094, 8.979, 7.436], [6.636, 2.1, 9.821], [7.358, 2.686, 1.289]], "H": [[0.685, 9.044, 5.823], [9.934, 7.952, 10.506], [5.137, 6.991, 3.056], [0.981, 10.752, 9.149], [7.189, 7.714, 4.195], [4.388, 6.884, 7.145], [9.545, 3.304, 3.132], [3.558, 9.071, 2.15], [9.955, 11.202, 11.079], [11.067, 6.682, 7.284], [3.255, 9.363, 9.676], [0.23, 3.896, 4.874], [10.013, 4.76, 5.931], [2.481, 4.407, 3.451], [11.029, 9.869, 9.949], [11.161, 4.6, 0.404], [5.948, 9.475, 7.559], [1.71, 10.201, 3.003], [1.696, 0.143, 11.01], [7.609, 2.865, 2.349], [4.622, 9.317, 5.241], [0.244, 10.272, 2.042], [9.846, 7.594, 5.191], [2.443, 6.357, 0.857], [2.165, 6.117, 9.236], [2.641, 10.747, 7.518], [1.373, 10.572, 6.338], [2.437, 0.291, 4.667], [4.522, 4.445, 4.439], [4.171, 6.177, 5.545], [2.107, 4.732, 6.572], [9.87, 5.191, 10.441], [9.344, 5.637, 2.065], [11.05, 6.211, 8.973], [7.735, 5.365, 7.948], [0.871, 8.999, 8.959], [1.625, 4.129, 1.949], [8.099, 4.992, 4.616]], "Si": [[6.6, 6.402, 6.156], [0.469, 2.635, 5.643], [2.937, 5.163, 10.09], [10.06, 1.914, 2.937], [7.201, 4.519, 1.063], [8.925, 7.352, 8.347], [3.938, 10.762, 0.217], [9.105, 0.639, 5.633], [5.454, 1.831, 8.407], [11.154, 10.9, 4.436], [10.602, 10.15, 7.504], [5.592, 3.624, 10.335], [5.655, 1.514, 5.981], [6.168, 6.121, 9.448], [3.012, 1.66, 4.505], [0.086, 3.278, 11.147], [1.936, 2.883, 8.253], [4.452, 4.42, 7.298], [8.283, 10.371, 2.966], [10.207, 4.448, 7.368], [5.634, 9.272, 9.562], [8.154, 3.25, 9.561], [9.83, 1.279, 0.131], [6.997, 1.082, 3.721], [7.62, 8.771, 10.978], [4.718, 7.414, 0.665], [3.065, 2.144, 10.696], [7.409, 3.316, 6.345], [7.996, 10.446, 8.023], [3.753, 11.335, 8.289], [6.939, 0.558, 10.962], [9.963, 2.03, 8.215], [6.085, 9.623, 5.242], [1.398, 1.091, 1.881], [7.424, 7.318, 2.126], [5.529, 2.012, 1.492], [3.96, 4.46, 1.429], [5.889, 10.09, 1.934], [5.831, 4.175, 3.803], [8.748, 5.959, 10.982], [8.889, 8.681, 5.576]]}}, "run_times": ["melt and quenches on learned NEPs in LAMMPS, and an anneal on PET-MAD-S 1.6, 6 runs (126 to 128 atoms): 6,171 to 7,157 s each on 4 vCPUs (AMD EPYC).", "r²SCAN+rVV10 relaxation in VASP, 6 runs (126 to 128 atoms): 416 to 8,361 s each on 16 vCPUs (AMD EPYC, Intel Xeon).", "r²SCAN response to a field in VASP, with no result, 3 runs: 87 to 117 s each on 16 vCPUs (AMD EPYC).", "r²SCAN+rVV10 elastic constants in VASP, 6 runs (126 to 128 atoms): 945 to 1,803 s each on 16 vCPUs (AMD EPYC, Intel Xeon).", "HSE06 levels in VASP, 4 runs (126 to 127 atoms): 116 to 2,087 s each on 16 vCPUs (AMD EPYC).", "r²SCAN optical spectrum in VASP, 4 runs (126 to 127 atoms): 496 to 953 s each on 16 vCPUs (AMD EPYC, Intel Xeon).", "r²SCAN response to a field in VASP (127 atoms): 1,743 s on 16 vCPUs (AMD EPYC).", "r²SCAN response to a field in VASP (again, by damped steps, as the Born charges had missed their sum rule) (127 atoms): 4,409 s on 16 vCPUs (AMD EPYC).", "r²SCAN+rVV10 force constants in VASP (127 atoms): 966 s on 16 vCPUs (AMD EPYC)."]}